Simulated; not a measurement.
{"series": "Ta((CH3)3CN)(N(CH3)2)* → Ta(N(CH3)2)* + (CH3)3CN*, on the clean faces of conductors", "what_changes": "the face", "about": "These values are gathered from the members' own records, and the series may have further members that aren't given here. A pair of members is compared in the methods that have both. The methods disagree on it if two put it in opposite orders, each by more than any stated margin, and it's otherwise too close to tell if one is within that margin. Signs are counted likewise. A percentage is null where the mean size is within the margin. Agreement between methods doesn't show that they're right.", "quantities": [{"quantity": "the reaction's energy, in eV", "methods_and_checks": ["Plane-wave PAW DFT. rev-vdW-DF2 made the structures and vibrations, from starts that learned potentials proposed, and r²SCAN+rVV10, optB88-vdW and RPBE are single points on those structures. optB88-vdW is close kin to rev-vdW-DF2, so their agreement shows little, and RPBE has no dispersion, so it binds large fragments too weakly. A star marks what is adsorbed. Each fragment is alone in its cell on a clean face, where a film that grows is crowded and rough. Energies are electronic, with no zero-point energy unless they say so. Against 9 binding energies of H, O and small molecules on Ru, Rh and Ir, derived from measurements, the mean absolute error was 0.33 eV (29% of the mean size) in rev-vdW-DF2, 0.49 (43%) in r²SCAN+rVV10, 0.33 (29%) in optB88-vdW and 0.29 (25%) in RPBE. In rev-vdW-DF2, all of them were too strong. RPBE's error is mostly that of NH₃ and two alkanes, which it binds too weakly or not at all. In rev-vdW-DF2, 7 differences between them of over 0.2 eV (0.61 on average) were 25% off, and 100% had the right sign. So rev-vdW-DF2 missed our pass mark (0.2 eV and 25%, with differences under 50% off and 85% right in sign). Trends between faces are barely tested. No measured case had a halogen, a precursor or a large ligand, or was on Mo or a compound. In all 26 whole reactions that were checked against tabulated enthalpies (of metal halides, carbonyls and RuO₄), all four methods put the way from the gaseous precursor to the film too far uphill, by a mean 1.6 to 1.9 eV a molecule (47% to 57% of the mean size). Their spread doesn't show this error, and how it's shared among the steps is unknown."], "members": [{"member": "Al₃Ta(110)", "rev-vdW-DF2": 1.04, "r²SCAN+rVV10": 1.07, "optB88-vdW": 1.01, "RPBE": 0.87}, {"member": "TaSi₂(10-12)", "rev-vdW-DF2": 0.42, "r²SCAN+rVV10": 0.43, "optB88-vdW": 0.46, "RPBE": 0.34}, {"member": "ε-TaN(10-11)", "rev-vdW-DF2": 0.23, "r²SCAN+rVV10": 0.26, "optB88-vdW": 0.3, "RPBE": -0.05}], "agreement": {"margin": 0.05, "all methods but RPBE": {"on_each_member's_sign": {"agree": 3, "disagree": 0}, "on_each_pair's_order": {"agree": 3, "disagree": 0}}, "all methods": {"on_each_member's_sign": {"agree": 2, "disagree": 0, "too_close_to_tell": 1}, "on_each_pair's_order": {"agree": 3, "disagree": 0}}, "r²SCAN+rVV10 against rev-vdW-DF2": {"on_each_member's_sign": {"agree": 3, "disagree": 0}, "on_each_pair's_order": {"agree": 3, "disagree": 0}, "mean_difference": 0.0233, "mean_absolute_difference_as_percent_of_the_mean_size": 4.1, "mean_absolute_difference_in_changes_between_members_as_percent_of_their_mean_size": 2.5}, "optB88-vdW against rev-vdW-DF2": {"on_each_member's_sign": {"agree": 3, "disagree": 0}, "on_each_pair's_order": {"agree": 3, "disagree": 0}, "mean_difference": 0.0267, "mean_absolute_difference_as_percent_of_the_mean_size": 8.3, "mean_absolute_difference_in_changes_between_members_as_percent_of_their_mean_size": 12.3}, "RPBE against rev-vdW-DF2": {"on_each_member's_sign": {"agree": 2, "disagree": 0, "too_close_to_tell": 1}, "on_each_pair's_order": {"agree": 3, "disagree": 0}, "mean_difference": -0.177, "mean_absolute_difference_as_percent_of_the_mean_size": 31.4, "mean_absolute_difference_in_changes_between_members_as_percent_of_their_mean_size": 24.7}}}, {"quantity": "the barrier, as the rise from the reactants to the highest of them, the top and the products, in eV", "methods_and_checks": ["Plane-wave PAW DFT. rev-vdW-DF2 made the structures and vibrations, from starts that learned potentials proposed, and r²SCAN+rVV10, optB88-vdW and RPBE are single points on those structures. optB88-vdW is close kin to rev-vdW-DF2, so their agreement shows little, and RPBE has no dispersion, so it binds large fragments too weakly. A star marks what is adsorbed. Each fragment is alone in its cell on a clean face, where a film that grows is crowded and rough. Energies are electronic, with no zero-point energy unless they say so. Against 15 barriers of small molecules on Ru, Rh, Ir and NiAl, derived from measurements (three are those of functionals that match molecular beams, one of them RPBE), the mean absolute error was 0.41 eV (46% of the mean size) in rev-vdW-DF2, 0.50 (55%) in r²SCAN+rVV10, 0.35 (39%) in optB88-vdW and 0.16 (18%) in RPBE. On average rev-vdW-DF2 put the 7 from the gas 0.56 eV (77%) too low, the 5 splittings on the surface 0.29 eV (31%) too low and the 3 recombinations 0.28 eV (22%) too high. In rev-vdW-DF2, 29 differences between them of over 0.2 eV (0.87 on average) were 58% off, and 86% had the right sign. So rev-vdW-DF2 missed our pass mark (0.2 eV and 25%, with differences under 50% off and 85% right in sign). RPBE met it. Trends between faces are barely tested. No measured case had a halogen, a precursor or a large ligand, or was on Mo or a silicide. In all 26 whole reactions that were checked against tabulated enthalpies (of metal halides, carbonyls and RuO₄), all four methods put the way from the gaseous precursor to the film too far uphill, by a mean 1.6 to 1.9 eV a molecule (47% to 57% of the mean size). Their spread doesn't show this error, and how it's shared among the steps is unknown."], "members": [{"member": "Al₃Ta(110)", "rev-vdW-DF2": 1.75, "r²SCAN+rVV10": 1.89, "optB88-vdW": 1.72, "RPBE": 1.73}, {"member": "TaSi₂(10-12)", "rev-vdW-DF2": 1.56, "r²SCAN+rVV10": 1.71, "optB88-vdW": 1.56, "RPBE": 1.48}, {"member": "ε-TaN(10-11)", "note": "On a rigid slab the saddle has no imaginary mode, so its lowest one is left out of the rates.", "rev-vdW-DF2": 0.99, "r²SCAN+rVV10": 1.03, "optB88-vdW": 1.03, "RPBE": 0.97}], "agreement": {"margin": 0.05, "all methods but RPBE": {"on_each_member's_sign": {"agree": 3, "disagree": 0}, "on_each_pair's_order": {"agree": 3, "disagree": 0}}, "all methods": {"on_each_member's_sign": {"agree": 3, "disagree": 0}, "on_each_pair's_order": {"agree": 3, "disagree": 0}}, "r²SCAN+rVV10 against rev-vdW-DF2": {"on_each_member's_sign": {"agree": 3, "disagree": 0}, "on_each_pair's_order": {"agree": 3, "disagree": 0}, "mean_difference": 0.11, "mean_absolute_difference_as_percent_of_the_mean_size": 7.7, "mean_absolute_difference_in_changes_between_members_as_percent_of_their_mean_size": 14.5}, "optB88-vdW against rev-vdW-DF2": {"on_each_member's_sign": {"agree": 3, "disagree": 0}, "on_each_pair's_order": {"agree": 3, "disagree": 0}, "mean_difference": 0.00333, "mean_absolute_difference_as_percent_of_the_mean_size": 1.6, "mean_absolute_difference_in_changes_between_members_as_percent_of_their_mean_size": 9.2}, "RPBE against rev-vdW-DF2": {"on_each_member's_sign": {"agree": 3, "disagree": 0}, "on_each_pair's_order": {"agree": 3, "disagree": 0}, "mean_difference": -0.04, "mean_absolute_difference_as_percent_of_the_mean_size": 2.8, "mean_absolute_difference_in_changes_between_members_as_percent_of_their_mean_size": 7.9}}}]}